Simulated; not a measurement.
{"formula": "Y2Co2GeC", "space_group": "Immm", "property": "electric field gradients and quadrupole couplings", "method": {"name": "r²SCAN", "program": "dft", "known_error": "In our tests on 74 crystals, none a known magnet or with a U, 83 quadrupole couplings lay typically 10% from the measured ones, but small ones can be far off, and in four salts with nearly degenerate d orbitals Fe's Mössbauer splittings were mostly 1.6 to 3 times too large."}, "notes": ["The gradients are for atoms at rest. Vzz is the tensor's principal value of largest size. A coupling is the size of eQVzz/h, for the isotope's tabulated quadrupole moment Q (Stone, IAEA, INDC(NDS)-0833, 2021).", "The gradients are those of the magnetic state, whose order, uneven filling of the orbitals or slight distortion can give a site a gradient or an asymmetry that the structure's symmetry forbids. Where it makes a site's atoms differ, the largest is given. An NQR line leaves out the hyperfine field of that order, which would split it.", "The remaining notes are on the crystal's structure and ground state.", "r²SCAN puts the magnetic metals Cr, Fe and Co too low in energy beside many of their compounds, so one that has been made can seem unstable, most of all where that element is among its competing phases.", "r²SCAN can give a metal moments that are too large, or that the real one lacks, and can choose the wrong order."], "caution": "Some of these results are doubtful; see the notes after them.", "structure": {"cell": {"a": 3.862, "b": 6.139, "c": 8.567}, "sites": [["Y", "4i", 0, 0, 0.3079], ["Co", "4g", 0, 0.2125, 0], ["Ge", "2b", 0, 0.5, 0.5], ["C", "2d", 0.5, 0, 0.5]], "relaxed_in": "r²SCAN", "starting_structure": "a calculated one, made by putting other elements into a structure from the Materials Project or the Crystallography Open Database and relaxing it with the learned potential PET-OMat"}, "values": {"sites": {"Y": {"Vzz_1e21_V_per_m2": 6.8, "asymmetry": 0.78}, "Co": {"Vzz_1e21_V_per_m2": -4.52, "asymmetry": 0.22, "Vzz_axis": "along b (towards a neighbouring C)", "isotope": "59Co", "quadrupole_coupling_size_MHz": 45.9, "highest_NQR_line_MHz": 9.78}, "Ge": {"Vzz_1e21_V_per_m2": -13.2, "asymmetry": 0.67, "isotope": "73Ge", "quadrupole_coupling_size_MHz": 62.4, "highest_NQR_line_MHz": 10.0}, "C": {"Vzz_1e21_V_per_m2": -2.61, "asymmetry": 0.29}}}, "ground_state": {"method": "r²SCAN", "program": "dft", "energy_above_hull_meV_per_atom": 57, "magnetic_order": "antiferromagnetic"}, "notes_on_the_results": {"notes": ["By Löwdin's projections, Co's d orbitals hold 7.88 electrons, and dxy + dx²−y² − (dxz + dyz)/2 − dz² is +0.28, with z along the axis of Vzz. These counts move charge from anions to cations, so they compare only between sites with like neighbours, and to about 0.03 electron. A positive imbalance makes Vzz more positive, but uneven p orbitals, which aren't counted, often outweigh it.", "At Y, Ge and C, a coarser mesh of k-points may change the gradient by up to a quarter, or by 0.04 × 10²¹ V/m² where it is small."]}, "run_times": {"this_property": ["r²SCAN single point with electric field gradients, 2 runs (12 atoms, spin-polarised): 87 s (504 k-points) and 2.0 min (1,008 k-points) on 16 vCPUs (AMD EPYC).", "r²SCAN single point (12 atoms, 504 k-points, spin-polarised): 89 s on 16 vCPUs (AMD EPYC).", "Together these used 79 vCPU-minutes."]}}